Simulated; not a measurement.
{"material": "amorphous Ge₁₃Se₈₇", "family": "infrared chalcogenide glasses", "design": {"base": "Se", "second": "Ge", "second_percent": 13, "third": null, "third_percent": 0, "fourth": null, "fourth_percent": 0}, "nominal_atomic_percent": {"Ge": 13.0, "Se": 87.0}, "method": "One cell of this glass, which learned potentials quenched from the melt and DFT then relaxed. One cell's values scatter about the glass's. The melts were cooled under a load, which was chosen to bring six trial glasses near their measured densities. So fast a quench leaves more disorder than a real glass has, and the composition may really crystallise or unmix. VASP then calculated the cells in r²SCAN+rVV10 at one k-point, without spin. A cell counts as relaxed if no force is over 0.15 eV/Å. A learned potential proposes how the ions follow a strain or a field, and directions in which it slides are pinned. That can leave one cell's modulus a fifth too high. The moduli are Voigt's averages, an upper bound. Neighbours are counted within 0.4 Å of the sum of their covalent radii but not across four-membered rings, and their means are over the atoms. The mean bond length averages each kind of bond's median. The formation energy is from the elements' crystals and molecules, whose runs had their own cutoff and k-meshes, with no correction. The electrons' responses are plain r²SCAN's. The spectrum is of independent electrons on a finer mesh, with the empty bands raised by HSE06's shift. Tauc's line is fitted where α is 100,000 to 400,000 per cm. The index is at 1550 nm, from that spectrum alone. The index leaves out the defects' absorption, below the Tauc gap or under 0.25 eV in r²SCAN. A nearly gapless cell's index can be a fifth from the others'.", "check_against_measurements": {"summary": "Against measurements on chalcogenide films and glasses, this method's mean error, and its root-mean-square error in a change, were: density 3% low and 4% (32 cases, and 1 with no value); Young's modulus 14% low and 20% (32 cases); index 7% high and 11% (18 cases); dielectric constant κ 4% high and 24% (8 cases, and 2 with no value); Tauc gap 22% low and 29% (27 cases). Over amorphous materials of all sorts, they were 1% high and 2% for 50 bond lengths, and 1% high and 13% for 53 coordination numbers. Between like materials the Tauc gap did no better than predicting no change. There were too few cases to judge dielectric constant κ. No formation energy or thermal conductivity was compared.", "properties": {"density": {"bar": "met", "least_change_taken_as_resolved": "10%"}, "Young's modulus": {"bar": "missed, with an error in a change of 20%, against a bar of 13% and 44% for predicting no change", "least_change_taken_as_resolved": "22%"}, "refractive index": {"bar": "missed, with an error in a change of 11%, against a bar of 3.5% and 22% for predicting no change", "least_change_taken_as_resolved": "13%"}, "mean bond length": {"bar": "missed, with an error in a change of 2.7% among films, against a bar of 2% and 22% for predicting no change", "least_change_taken_as_resolved": "4%"}, "mean coordination number": {"bar": "missed, with an error in a change of 13% (15% among films), against a bar of 10% and 69% for predicting no change", "least_change_taken_as_resolved": "17%"}}, "failed": {"Tauc gap, between like materials": "an error in a change of 29%, against a bar of 9% and 24% for predicting no change"}}, "atoms_in_the_cell": {"Ge": 13, "Se": 87}, "density_g_per_cm3": 4.098, "youngs_modulus_gpa": 11.675, "mean_coordination": 2.26, "mean_bond_length_angstrom": 2.369, "formation_energy_ev_per_atom": -0.03, "static_dielectric_constant": 7.385, "refractive_index": 2.472, "tauc_gap_ev": 1.817, "bulk_modulus_gpa": 9.884, "shear_modulus_gpa": 4.479, "electronic_dielectric_constant": 6.132, "hse06_gap_between_levels_at_gamma_ev": 2.051, "failures": [], "structure_from_the_learned_potential": {"cubic_cell_side_angstrom": 14.525, "positions_angstrom": {"Ge": [[10.723, 8.318, 2.39], [2.923, 8.691, 10.633], [1.403, 3.869, 8.083], [8.792, 6.519, 8.797], [1.005, 0.519, 12.297], [13.101, 12.701, 11.392], [3.777, 10.969, 8.792], [7.888, 13.929, 0.872], [7.635, 0.631, 12.058], [11.707, 9.609, 10.101], [10.099, 1.28, 0.095], [12.644, 10.981, 3.799], [7.723, 6.633, 1.686]], "Se": [[4.78, 8.804, 4.712], [1.206, 4.837, 2.652], [6.345, 8.391, 10.516], [0.199, 12.984, 13.102], [0.685, 6.646, 5.841], [3.914, 14.053, 2.493], [1.639, 3.936, 12.824], [2.879, 5.235, 14.317], [9.602, 9.968, 8.967], [9.368, 7.241, 11.031], [12.152, 2.333, 0.542], [11.415, 5.342, 6.612], [5.373, 6.955, 1.481], [0.103, 7.054, 9.416], [2.46, 5.324, 6.547], [1.558, 14.429, 2.473], [12.852, 8.176, 1.395], [4.586, 13.883, 6.807], [3.226, 0.221, 11.474], [14.103, 5.328, 4.193], [10.411, 7.411, 7.243], [3.192, 8.728, 8.266], [6.553, 10.804, 6.67], [6.609, 7.397, 8.399], [6.78, 1.721, 6.573], [4.767, 1.633, 1.943], [6.705, 3.498, 0.183], [6.192, 14.405, 13.791], [13.473, 5.488, 13.495], [14.156, 1.082, 10.386], [13.667, 10.059, 8.833], [6.845, 4.009, 11.041], [8.557, 4.916, 0.287], [3.431, 3.104, 9.063], [10.019, 13.414, 14.454], [8.461, 0.267, 5.819], [11.699, 7.279, 10.614], [3.384, 9.406, 0.134], [10.4, 10.256, 3.721], [9.335, 2.2, 12.576], [11.189, 4.223, 8.658], [12.095, 0.361, 11.283], [5.753, 12.676, 5.265], [12.664, 12.626, 5.543], [0.93, 7.743, 11.511], [10.388, 1.49, 6.382], [5.502, 4.45, 12.921], [2.922, 11.039, 11.01], [6.341, 1.802, 10.43], [10.449, 11.347, 7.252], [6.656, 3.318, 4.846], [11.816, 10.868, 12.131], [8.366, 13.119, 11.142], [1.125, 2.006, 14.136], [10.49, 6.254, 3.539], [14.011, 9.148, 4.436], [10.885, 2.612, 4.41], [8.197, 6.472, 4.021], [11.442, 0.657, 3.186], [6.103, 11.532, 8.791], [6.666, 10.708, 0.426], [13.348, 0.011, 4.38], [1.303, 10.433, 5.276], [1.453, 1.887, 3.714], [4.702, 6.68, 3.715], [8.836, 4.152, 8.504], [2.701, 12.486, 7.288], [0.012, 2.229, 7.059], [4.611, 7.34, 11.63], [4.782, 11.169, 13.685], [8.526, 1.445, 1.907], [1.191, 9.938, 14.356], [10.835, 13.261, 8.552], [2.884, 0.822, 9.258], [1.482, 6.637, 1.057], [14.32, 4.733, 9.627], [0.966, 11.526, 1.684], [3.045, 10.121, 3.748], [8.967, 8.465, 0.813], [12.22, 3.613, 13.006], [8.633, 13.939, 8.933], [12.214, 7.498, 13.733], [4.553, 2.972, 3.882], [13.97, 12.383, 9.163], [6.998, 12.215, 2.232], [1.72, 1.104, 5.952], [13.227, 11.977, 1.682]]}}, "structure_relaxed_by_dft": {"cubic_cell_side_angstrom": 14.684, "positions_angstrom": {"Ge": [[10.793, 8.355, 2.416], [3.066, 8.797, 10.807], [1.484, 3.977, 8.131], [8.949, 6.576, 8.885], [1.072, 0.545, 12.396], [13.41, 12.765, 11.539], [3.817, 11.13, 8.984], [7.961, 14.247, 0.876], [7.776, 0.708, 12.188], [11.925, 9.685, 10.216], [10.203, 1.417, 0.07], [12.807, 11.082, 3.802], [7.784, 6.668, 1.672]], "Se": [[4.766, 8.812, 4.685], [1.277, 4.902, 2.662], [6.598, 8.42, 10.733], [0.4, 13.118, 13.222], [0.608, 6.655, 5.876], [3.948, 14.25, 2.583], [1.596, 3.998, 12.95], [2.889, 5.321, 14.426], [9.772, 10.061, 9.177], [9.598, 7.279, 11.099], [12.279, 2.436, 0.512], [11.456, 5.306, 6.597], [5.436, 7.006, 1.414], [0.174, 7.178, 9.567], [2.475, 5.448, 6.568], [1.573, 14.626, 2.557], [12.926, 8.196, 1.398], [4.572, 13.948, 6.868], [3.287, 0.386, 11.511], [14.288, 5.304, 4.181], [10.507, 7.406, 7.256], [3.34, 8.85, 8.446], [6.487, 10.842, 6.842], [6.752, 7.483, 8.564], [6.802, 1.703, 6.72], [4.787, 1.666, 2.062], [6.772, 3.548, 0.086], [6.294, 0.023, 13.922], [13.599, 5.558, 13.614], [14.306, 1.076, 10.543], [13.858, 10.193, 8.909], [6.823, 4.043, 11.132], [8.586, 5.02, 0.162], [3.522, 3.185, 9.075], [10.107, 13.702, 14.653], [8.47, 0.285, 5.871], [11.938, 7.331, 10.651], [3.398, 9.577, 0.084], [10.578, 10.272, 3.813], [9.508, 2.276, 12.655], [11.309, 4.217, 8.663], [12.328, 0.227, 11.506], [5.749, 12.695, 5.356], [12.733, 12.757, 5.525], [1.113, 7.704, 11.646], [10.414, 1.468, 6.467], [5.474, 4.412, 13.004], [2.9, 11.146, 11.192], [6.474, 1.809, 10.519], [10.549, 11.461, 7.453], [6.595, 3.334, 5.037], [12.163, 10.905, 12.272], [8.348, 13.299, 11.254], [1.18, 2.045, 14.247], [10.551, 6.235, 3.489], [14.174, 9.233, 4.434], [10.955, 2.648, 4.532], [8.254, 6.387, 3.99], [11.538, 0.737, 3.224], [6.147, 11.689, 8.95], [6.642, 10.998, 0.554], [13.441, 14.676, 4.389], [1.333, 10.371, 5.373], [1.377, 1.901, 3.784], [4.694, 6.71, 3.618], [8.939, 4.195, 8.645], [2.693, 12.591, 7.457], [0.047, 2.337, 7.162], [4.777, 7.463, 11.802], [4.802, 11.369, 13.867], [8.621, 1.623, 1.887], [1.156, 10.033, 14.607], [10.908, 13.43, 8.681], [2.943, 0.904, 9.268], [1.476, 6.675, 1.01], [14.553, 4.849, 9.67], [0.952, 11.65, 1.736], [3.055, 10.152, 3.785], [9.009, 8.57, 0.879], [12.384, 3.652, 13.1], [8.68, 14.082, 9.049], [12.326, 7.539, 13.882], [4.512, 2.937, 4.058], [14.145, 12.502, 9.259], [6.97, 12.61, 2.274], [1.698, 1.134, 6.044], [13.362, 12.109, 1.688]]}}, "run_times": ["melt and quench on a learned NEP in LAMMPS, and an anneal on PET-MAD-S 1.6, 6 runs (100 atoms): 1,017 to 1,176 s each on 4 vCPUs (AMD EPYC).", "r²SCAN+rVV10 relaxation in VASP, 6 runs (100 atoms): 419 to 1,394 s each on 16 vCPUs (AMD EPYC, Intel Xeon).", "r²SCAN response to a field in VASP, 4 runs (100 atoms): 1,556 to 2,713 s each on 16 vCPUs (AMD EPYC, Intel Xeon).", "r²SCAN+rVV10 force constants in VASP, 4 runs (100 atoms): 527 to 713 s each on 16 vCPUs (AMD EPYC).", "r²SCAN+rVV10 elastic constants in VASP, 6 runs (100 atoms): 712 to 1,462 s each on 16 vCPUs (AMD EPYC, Intel Xeon).", "HSE06 levels in VASP, 4 runs (100 atoms): 146 to 240 s each on 16 vCPUs (AMD EPYC, Intel Xeon).", "r²SCAN optical spectrum in VASP, 4 runs (100 atoms): 519 to 1,021 s each on 16 vCPUs (AMD EPYC)."]}